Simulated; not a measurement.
{"formula": "Cs3PdCl5", "space_group": "P4/mbm", "property": "spin–orbit splittings at the band edges", "method": {"name": "r²SCAN with spin–orbit coupling", "program": "dft", "known_error": "In our tests on 11 semiconductors with no atom heavier than tellurium, r²SCAN's split-off energies were typically 5% under the measured ones (in Carrier and Wei, arXiv:cond-mat/0403409), while its gaps are usually too narrow, and its spin splittings have had only one test against measurement (Sakano et al., arXiv:1205.3005)."}, "notes": ["The bands, and so the gap, were made self-consistent with spin–orbit coupling, with no atom moved.", "The crystal has an inversion, which with time reversal keeps every level twofold, so no band's spins are split.", "Coordinates of k are in the reciprocal axes of the conventional cell.", "The remaining notes are on the crystal's structure and ground state.", "In our tests on compounds of Rh, Ir, Pd, Pt or Au with oxygen or a halogen, the gap in r²SCAN+rVV10 was typically 30 to 50% narrower than HSE06's, which may itself be too wide."], "values": {"r²SCAN_gap_without_the_coupling_eV": 2.2, "r²SCAN_gap_with_the_coupling_eV": 2.14, "valence_top_at": "M", "conduction_bottom_at": "near k = (0.33, 0.25, 0.5)", "valence_spin_splitting_meV": 0, "valence_spin_splitting_coefficient_α_eV_Å": 0, "conduction_spin_splitting_meV": 0, "conduction_spin_splitting_coefficient_α_eV_Å": 0}, "structure": {"cell": {"a": 8.893, "c": 7.716}, "sites": [["Cs", "2a", 0, 0, 0], ["Cs", "4h", 0.1654, 0.6654, 0.5], ["Pd", "2d", 0, 0.5, 0], ["Cl", "2b", 0, 0, 0.5], ["Cl", "8k", 0.3671, 0.8671, 0.2065]], "relaxed_in": "r²SCAN+rVV10", "starting_structure": "a calculated one from the Alexandria database"}, "ground_state": {"method": "r²SCAN+rVV10", "program": "dft", "energy_above_hull_meV_per_atom": 12, "magnetic_order": "none"}, "notes_on_the_results": {"notes": ["Without the coupling, neither edge is a threefold level that lies clear of the other bands, so no split-off energy is given."]}, "run_times": {"this_property": ["r²SCAN single point, 2 runs (18 atoms): 9 s (3×3×3 k-mesh) and 15 s (72 k-points) on 4 vCPUs (AMD EPYC).", "r²SCAN single point with band energies, 2 runs (18 atoms, 3×3×3 k-mesh, bands at 29 k-points): 10 to 18 s each on 16 vCPUs (Intel Xeon).", "r²SCAN single point with band energies (18 atoms, 3×3×3 k-mesh, bands at 12 k-points): 15 s on 4 vCPUs (AMD EPYC).", "r²SCAN+SOC single point with band energies (18 atoms, 3×3×3 k-mesh, with a search for the band edges over many further k-points): 14 s on 16 vCPUs (AMD EPYC).", "Together these used 14 vCPU-minutes."]}}